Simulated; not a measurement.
{"formula": "GdAlO3", "space_group": "Pnma", "property": "the electronic and static permittivities, Born charges and optical vibrations at Γ", "method": {"name": "the dielectric response, starting from the crystal as relaxed in LDA", "program": "our DFT code", "run_in": "LDA", "as_run": ["Our DFT code calculated the response to a field and the vibrations at Γ by perturbation theory in LDA, for the relaxed crystal, in its magnetic order."], "by_quantity": ["birefringence: LDA, of the electrons alone, at long wavelengths; in size", "refractive index: LDA, of the electrons alone, at long wavelengths"], "in_general": "Perturbation theory gives the electronic permittivity and, except in most magnets, the Born charges. Where it can't take the ground state's functional, another stands in. Harmonic vibrations give the ions' part. Against measurements, r²SCAN's electronic permittivity was typically 5% off (HSE06's 2%), at worst 31% high or 66% low, and the top frequency 3%. Across 120 crystals, r²SCAN's static permittivity was typically 4% off below 20, and 21% above. Our DFT code gives the electrons' response and force constants. A repeat uses VASP. Our own scripts take slopes where runs give only forces or Berry phases, impose symmetry and sum rules, find the modes, and apply Gonze and Lee's formulas."}, "notes": ["Our DFT code calculated the response to a field and the vibrations at Γ by perturbation theory in LDA, for the relaxed crystal, in its magnetic order."], "values": {"electronic_permittivity": 4.58, "static_permittivity": 19.1, "refractive_index": 2.141, "birefringence": 0.035, "lowest_optical_vibration_at_Γ_in_cm⁻¹": 98, "highest_vibration_at_Γ_without_the_longitudinal_shift_in_cm⁻¹": 747, "highest_vibration_at_Γ_with_the_longitudinal_shift_in_cm⁻¹": 747}, "structure": {"cell": {"a": 5.25, "b": 7.352, "c": 5.181}, "sites": [["Gd", "4c", 0.0424, 0.25, 0.4903], ["Al", "4a", 0, 0, 0], ["O", "4c", 0.4844, 0.25, 0.5761], ["O", "8d", 0.2133, 0.5405, 0.7137]], "relaxed_in": "LDA", "starting_structure": "a measured one from the Crystallography Open Database"}, "notes_on_the_results": {"notes": ["Electronic permittivity ε∞, with the ions held: 4.59 along a, 4.51 along b and 4.66 along c, with a mean of 4.58. Well below the gap and above the vibrations, the mean gives a refractive index of 2.141, and the birefringence is 0.035.", "Born charges in e, as means over directions: Gd +4.12, Al +2.97, O1 −2.37 (principal values −2.68, −2.32 and −2.12), O2 −2.36.", "Static permittivity, with the ions free and the cell held: 19.5 along a, 18.3 along b and 19.6 along c, with a mean of 19.1. Of the 14.5 that the ions add to the mean, 3.16 comes from the vibration at 211 cm⁻¹ (kinetic energy 51% O, 31% Gd and 19% Al), 3.04 from that at 211 cm⁻¹ (48% O, 33% Gd and 18% Al) and 3.02 from that at 207 cm⁻¹ (53% O, 30% Gd and 17% Al). The lowest vibration that adds 0.1 or more is at 132 cm⁻¹ (90% Gd), and adds 0.26. The polar vibrations' mean frequency, weighted by what each adds and taken over inverse squares, is 241 cm⁻¹.", "Optical vibrations at Γ, without the longitudinal shift, run from 98 to 747 cm⁻¹, and number 57. The lowest one's kinetic energy is 95% Gd, and the highest one's 100% O. With the field that a long polar wave brings, the highest frequency in any direction is 747 cm⁻¹, and that vibration's kinetic energy is 65% O and 33% Al."]}, "run_times": {"this_calculation": ["Our DFT code, LDA DFPT Γ-point phonons, permittivity and Born charges with their ground state (20 atoms, 54 k-points, 96-point k-mesh for the field's response in a reduced basis, spin-polarised): 7.1 min on 16 vCPUs (Intel Xeon)."]}}